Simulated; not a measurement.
{"formula": "RuIrZnSn", "space_group": "F-43m", "property": "Mössbauer parameters", "of": {"nucleus": "99Ru"}, "method": {"name": "r²SCAN", "program": "dft", "known_error": "In our tests its isomer shifts missed 11 measured ones by 0.06 mm/s on average, of a range of 1.9."}, "notes": ["The parameters are for atoms at rest. Velocities are for the γ ray of 89.4 keV.", "The isomer shift is against Ru metal, from the density at the nucleus by a straight line that is fitted to the measured shifts of 11 sites. Four of those are complex ions, which we calculated in salts of our own choice.", "The values leave out spin–orbit coupling."], "values": {"sites": {"Ru": {"isomer_shift_mm_per_s": -0.77, "quadrupole_coupling_mm_per_s": 0}}}, "structure": {"cell": {"a": 6.215}, "sites": [["Ru", "4a", 0, 0, 0], ["Ir", "4b", 0.5, 0.5, 0.5], ["Zn", "4c", 0.25, 0.25, 0.25], ["Sn", "4d", 0.75, 0.75, 0.75]], "relaxed_in": "r²SCAN", "starting_structure": "a calculated one from the Alexandria database"}, "ground_state": {"method": "r²SCAN", "program": "dft", "energy_above_hull_meV_per_atom": 38, "magnetic_order": "none"}, "notes_on_the_results": {"notes": ["By Löwdin's projections, Ru's d orbitals hold 7.78 electrons. These counts move charge from anions to cations, so they compare only between sites with like neighbours, and to about 0.03 electron."]}, "run_times": {"this_property": ["r²SCAN single point with electric field gradients, 2 runs (4 atoms): 13 s (19×19×19 k-mesh) and 24 s (26×26×26 k-mesh) on 4 vCPUs (AMD EPYC).", "r²SCAN single point (4 atoms, 15×15×15 k-mesh): 17 s on 4 vCPUs (AMD EPYC).", "Together these used 3.6 vCPU-minutes."]}}